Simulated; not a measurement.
{"material": "monolayer SnS on Sb(0001)", "family": "contacts to monolayer semiconductors", "design": {"channel": "SnS", "contact": "Sb", "face": null}, "system": "monolayer SnS on Sb(0001)", "channel": "SnS", "contact": "Sb", "contact_structure": "arsenic type", "contact_face": "(0001)", "method": "One unstrained sheet on a slab of the contact, relaxed in r²SCAN+rVV10 by our DFT code, with 0.1 eV of Gaussian smearing, from a structure that the learned potential PET-MAD had chosen and relaxed. The free sheet's HSE06 band edges, with spin–orbit shifts from r²SCAN in VASP, are placed by the electrostatic potential at the sheet's innermost atoms. The values are the cells' weighted mean.", "check_against_measurements": {"summary": "Against published spectra of 18 monolayers on clean conductors (such as those of Bruix et al.), hole barriers were 0.20 eV off (root mean square, and 0.64 at worst), and the change from one channel to another 0.13 eV off, while three monolayer transistors' electron barriers (Xing et al. and Liu et al.) were 0.16 to 0.63 eV under the calculated ones. The change from one contact to another is much less sure: in those spectra it was 0.23 eV off, no better than predicting no change (0.20), and in devices, mostly of thicker flakes that were calculated as one sheet, it was 0.34 eV off against 0.42, a gain that rests on one laboratory's series, with only 5 of 14 large calculated changes measured at half their size or more. One more measured contact gave no result, as its relaxation didn't settle. A later comparison, with one spectrum each of MoSSe, WSSe, PtTe₂, phosphorene, arsenene and PbI₂ (such as that of Sakano et al.), was worse: their hole barriers were 0.38 eV off (0.73 for phosphorene), and a change of channel 0.41 eV, against 0.73 for predicting none. Beyond those, only the dichalcogenides of Mo and W, PtSe₂, InSe and GaSe were compared. The other properties, the metallic compounds and most of the other contacts weren't.", "properties": {"electron barrier": {"bar": "missed, with an error of 0.23 eV in a change of contact in spectra, against 0.20 for predicting no change, though it met the bar in devices and, over all the spectra, for a change of channel", "least_change_taken_as_resolved": "0.45 eV"}, "hole barrier": {"bar": "missed, with an error of 0.23 eV in a change of contact in spectra, against 0.20 for predicting no change, though it met the bar in devices and, over all the spectra, for a change of channel", "least_change_taken_as_resolved": "0.45 eV"}}, "failed": {"a barrier's change between two contacts, against spectra": "an error in a change of 0.23 eV, against a bar of 0.40 and 0.20 for predicting no change, though it beat that against devices"}}, "limits": "This is an ideal, clean and static contact to an undoped sheet, unlike a metal that is evaporated straight onto one. The free sheet's edges are moved rigidly, which leaves out the contact's screening of the gap and the mixing of their states. Barriers read from transistors can be far lower. Only pure Fe, Co and Ni have spin, and no charge density wave is looked for, though a contact's free top layer can relax into one. The sheet can shift one thin slab's work function by up to about 0.3 eV.", "definitions": "The electron barrier is the sheet's conduction edge less the Fermi level, and the hole barrier the Fermi level less its valence edge. The spacing is between the two facing planes of atoms. The work of separation parts the two without letting either relax.", "free_sheet": {"structure": "puckered", "lattice_A": [3.959, 4.351], "ionisation_energy_eV": 5.134, "electron_affinity_eV": 2.996}, "values": {"electron_barrier_eV": 1.091, "hole_barrier_eV": 1.047, "work_function_of_slab_underside_eV": 4.245, "vacuum_level_change_on_adding_sheet_eV": -0.089, "rigid_work_of_separation_J_per_m2": 0.338, "spacing_between_outer_planes_A": 3.194}, "cells": [{"contact_thickness": "6 planes", "contact_strains": [0.015, -0.0341], "area_A2": 206.71, "weight": 0.5, "values": {"electron_barrier_eV": 1.082, "hole_barrier_eV": 1.056, "work_function_of_slab_underside_eV": 4.236, "vacuum_level_change_on_adding_sheet_eV": -0.09, "rigid_work_of_separation_J_per_m2": 0.337, "spacing_between_outer_planes_A": 3.197}, "largest_force_eV_per_A": 0.009, "structure_from_learned_potential": {"cell_A": [[7.919, 13.052, 0.0], [-7.919, 13.052, 0.0], [0.0, 0.0, 29.598]], "symbols": ["Sn", "Sn", "S", "S", "Sn", "Sn", "S", "S", "Sn", "Sn", "S", "S", "Sn", "Sn", "S", "S", "Sn", "Sn", "S", "S", "Sn", "Sn", "S", "S", "Sn", "Sn", "S", "S", "Sn", "Sn", "S", "S", "Sn", "Sn", "S", "S", "Sn", "Sn", "S", "S", "Sn", "Sn", "S", "S", "Sn", "Sn", "S", "S", "Sb", "Sb", "Sb", "Sb", "Sb", "Sb", "Sb", "Sb", "Sb", "Sb", "Sb", "Sb", "Sb", "Sb", "Sb", "Sb", "Sb", "Sb", "Sb", "Sb", "Sb", "Sb", "Sb", "Sb", "Sb", "Sb", "Sb", "Sb", "Sb", "Sb", "Sb", "Sb", "Sb", "Sb", "Sb", "Sb", "Sb", "Sb", "Sb", "Sb", "Sb", "Sb", "Sb", "Sb", "Sb", "Sb", "Sb", "Sb", "Sb", "Sb", "Sb", "Sb", "Sb", "Sb", "Sb", "Sb", "Sb", "Sb", "Sb", "Sb", "Sb", "Sb", "Sb", "Sb", "Sb", "Sb", "Sb", "Sb", "Sb", "Sb", "Sb", "Sb", "Sb", "Sb", "Sb", "Sb", "Sb", "Sb"], "positions_A": [[-2.174, 21.762, 19.682], [-0.128, 23.963, 22.463], [-2.111, 22.18, 22.23], [-0.146, 24.334, 19.891], [-2.131, 26.075, 19.541], [-0.156, 28.303, 22.431], [-2.11, 26.523, 22.078], [-0.125, 28.716, 19.868], [-2.114, 30.45, 19.533], [-0.174, 32.65, 22.507], [-2.13, 30.887, 22.085], [-0.13, 33.046, 19.94], [1.856, 12.996, 19.612], [3.828, 15.227, 22.501], [1.851, 13.465, 22.148], [3.828, 15.619, 19.947], [1.833, 17.339, 19.616], [3.818, 19.609, 22.431], [1.845, 17.828, 22.139], [3.8, 19.989, 19.86], [1.778, 21.707, 19.535], [3.812, 23.938, 22.446], [1.832, 22.179, 22.072], [3.839, 24.342, 19.888], [1.861, 26.109, 19.538], [3.796, 28.291, 22.49], [1.825, 26.535, 22.083], [3.82, 28.71, 19.935], [1.866, 30.53, 19.671], [3.798, 32.656, 22.588], [1.82, 30.886, 22.245], [3.795, 33.026, 20.014], [1.829, 34.842, 19.69], [3.82, 36.998, 22.598], [1.84, 35.224, 22.262], [3.823, 37.361, 20.034], [5.794, 21.748, 19.537], [7.76, 23.916, 22.593], [5.784, 22.177, 22.103], [7.808, 24.304, 20.045], [5.856, 26.083, 19.616], [7.777, 28.266, 22.561], [5.787, 26.523, 22.158], [7.764, 28.672, 20.015], [5.811, 30.492, 19.754], [7.786, 32.66, 22.514], [5.796, 30.879, 22.311], [7.716, 33.01, 19.935], [0.064, -0.098, 16.379], [1.28, 3.88, 16.35], [2.542, 7.917, 16.374], [-1.751, 6.933, 16.411], [3.73, 11.956, 16.403], [-0.553, 10.944, 16.409], [-4.782, 9.94, 16.362], [4.956, 15.946, 16.385], [0.697, 14.98, 16.413], [-3.601, 13.965, 16.394], [1.909, 19.036, 16.384], [-2.365, 17.98, 16.33], [-1.086, 21.982, 16.333], [1.326, 21.373, 14.779], [-5.425, 12.322, 14.841], [-4.214, 16.323, 14.823], [-0.58, 2.247, 14.822], [-2.961, 20.36, 14.81], [0.666, 6.277, 14.872], [4.327, 18.333, 14.881], [6.142, 11.305, 14.846], [1.876, 10.298, 14.886], [-2.357, 9.295, 14.845], [3.084, 14.307, 14.862], [-1.164, 13.327, 14.883], [0.084, 17.35, 14.858], [0.609, 23.761, 12.472], [-6.091, 14.725, 12.472], [3.046, 5.689, 12.472], [-1.218, 4.685, 12.472], [4.264, 9.705, 12.472], [0.0, 8.701, 12.472], [-4.264, 7.697, 12.472], [5.482, 13.721, 12.472], [1.218, 12.717, 12.472], [-3.046, 11.713, 12.472], [2.436, 16.733, 12.472], [-1.827, 15.729, 12.472], [-0.609, 19.745, 12.472], [1.827, 19.076, 10.946], [-4.873, 10.04, 10.946], [-3.655, 14.056, 10.946], [0.0, 26.104, 10.946], [-2.436, 18.072, 10.946], [1.218, 4.016, 10.946], [4.873, 16.064, 10.946], [-1.218, 22.088, 10.946], [2.436, 8.032, 10.946], [-1.827, 7.028, 10.946], [3.655, 12.048, 10.946], [-0.609, 11.044, 10.946], [0.609, 15.06, 10.946], [1.218, 21.418, 8.524], [-5.482, 12.383, 8.524], [-4.264, 16.398, 8.524], [-0.609, 2.343, 8.524], [-3.046, 20.414, 8.524], [0.609, 6.359, 8.524], [4.264, 18.406, 8.524], [6.091, 11.379, 8.524], [1.827, 10.375, 8.524], [-2.436, 9.371, 8.524], [3.046, 14.39, 8.524], [-1.218, 13.387, 8.524], [0.0, 17.402, 8.524], [2.436, 16.733, 7.0], [-4.264, 7.697, 7.0], [-3.046, 11.713, 7.0], [0.609, 23.761, 7.0], [-1.827, 15.729, 7.0], [-6.091, 14.725, 7.0], [5.482, 13.721, 7.0], [-0.609, 19.745, 7.0], [3.046, 5.689, 7.0], [-1.218, 4.685, 7.0], [4.264, 9.705, 7.0], [0.0, 8.701, 7.0], [1.218, 12.717, 7.0]]}, "structure_after_dft": {"cell_A": [[7.919, 13.052, 0.0], [-7.919, 13.052, 0.0], [0.0, 0.0, 29.598]], "symbols": ["Sn", "Sn", "S", "S", "Sn", "Sn", "S", "S", "Sn", "Sn", "S", "S", "Sn", "Sn", "S", "S", "Sn", "Sn", "S", "S", "Sn", "Sn", "S", "S", "Sn", "Sn", "S", "S", "Sn", "Sn", "S", "S", "Sn", "Sn", "S", "S", "Sn", "Sn", "S", "S", "Sn", "Sn", "S", "S", "Sn", "Sn", "S", "S", "Sb", "Sb", "Sb", "Sb", "Sb", "Sb", "Sb", "Sb", "Sb", "Sb", "Sb", "Sb", "Sb", "Sb", "Sb", "Sb", "Sb", "Sb", "Sb", "Sb", "Sb", "Sb", "Sb", "Sb", "Sb", "Sb", "Sb", "Sb", "Sb", "Sb", "Sb", "Sb", "Sb", "Sb", "Sb", "Sb", "Sb", "Sb", "Sb", "Sb", "Sb", "Sb", "Sb", "Sb", "Sb", "Sb", "Sb", "Sb", "Sb", "Sb", "Sb", "Sb", "Sb", "Sb", "Sb", "Sb", "Sb", "Sb", "Sb", "Sb", "Sb", "Sb", "Sb", "Sb", "Sb", "Sb", "Sb", "Sb", "Sb", "Sb", "Sb", "Sb", "Sb", "Sb", "Sb", "Sb", "Sb", "Sb"], "positions_A": [[-2.186, 21.763, 19.621], [-0.119, 23.962, 22.412], [-2.103, 22.188, 22.17], [-0.147, 24.356, 19.845], [-2.142, 26.077, 19.481], [-0.147, 28.297, 22.396], [-2.113, 26.532, 22.022], [-0.128, 28.718, 19.839], [-2.121, 30.448, 19.478], [-0.181, 32.631, 22.482], [-2.139, 30.881, 22.034], [-0.134, 33.05, 19.923], [1.842, 13.004, 19.58], [3.84, 15.225, 22.464], [1.854, 13.467, 22.116], [3.818, 15.622, 19.913], [1.814, 17.328, 19.554], [3.811, 19.596, 22.393], [1.837, 17.834, 22.075], [3.806, 19.997, 19.828], [1.783, 21.716, 19.468], [3.812, 23.922, 22.419], [1.837, 22.189, 22.009], [3.839, 24.36, 19.87], [1.868, 26.129, 19.484], [3.801, 28.264, 22.471], [1.821, 26.534, 22.036], [3.819, 28.705, 19.926], [1.87, 30.53, 19.632], [3.792, 32.642, 22.568], [1.816, 30.88, 22.213], [3.793, 33.035, 20.0], [1.823, 34.84, 19.641], [3.83, 36.988, 22.567], [1.843, 35.226, 22.214], [3.816, 37.377, 20.014], [5.799, 21.752, 19.484], [7.757, 23.889, 22.574], [5.783, 22.172, 22.053], [7.802, 24.318, 20.039], [5.855, 26.091, 19.565], [7.784, 28.239, 22.549], [5.786, 26.521, 22.113], [7.764, 28.658, 20.012], [5.81, 30.485, 19.734], [7.786, 32.656, 22.478], [5.795, 30.887, 22.291], [7.723, 33.034, 19.903], [0.076, -0.088, 16.356], [1.293, 3.87, 16.312], [2.566, 7.903, 16.362], [-1.742, 6.939, 16.383], [3.734, 11.94, 16.397], [-0.542, 10.929, 16.398], [-4.756, 9.938, 16.338], [4.969, 15.937, 16.369], [0.705, 14.975, 16.421], [-3.588, 13.98, 16.385], [1.918, 19.05, 16.371], [-2.355, 17.994, 16.31], [-1.05, 21.978, 16.322], [1.354, 21.372, 14.746], [-5.403, 12.321, 14.834], [-4.188, 16.319, 14.794], [-0.569, 2.243, 14.785], [-2.932, 20.371, 14.788], [0.678, 6.275, 14.852], [4.335, 18.322, 14.871], [6.157, 11.299, 14.846], [1.89, 10.283, 14.877], [-2.338, 9.29, 14.808], [3.093, 14.296, 14.859], [-1.147, 13.319, 14.885], [0.11, 17.338, 14.857], [0.609, 23.761, 12.477], [-6.091, 14.725, 12.477], [3.046, 5.689, 12.477], [-1.218, 4.685, 12.477], [4.264, 9.705, 12.477], [0.0, 8.701, 12.477], [-4.264, 7.697, 12.477], [5.482, 13.721, 12.477], [1.218, 12.717, 12.477], [-3.046, 11.713, 12.477], [2.436, 16.733, 12.477], [-1.827, 15.729, 12.477], [-0.609, 19.745, 12.477], [1.827, 19.076, 10.959], [-4.873, 10.04, 10.959], [-3.655, 14.056, 10.959], [0.0, 26.104, 10.959], [-2.436, 18.072, 10.959], [1.218, 4.016, 10.959], [4.873, 16.064, 10.959], [-1.218, 22.088, 10.959], [2.436, 8.032, 10.959], [-1.827, 7.028, 10.959], [3.655, 12.048, 10.959], [-0.609, 11.044, 10.959], [0.609, 15.06, 10.959], [1.218, 21.418, 8.603], [-5.482, 12.383, 8.603], [-4.264, 16.398, 8.603], [-0.609, 2.343, 8.603], [-3.046, 20.414, 8.603], [0.609, 6.359, 8.603], [4.264, 18.406, 8.603], [6.091, 11.379, 8.603], [1.827, 10.375, 8.603], [-2.436, 9.371, 8.603], [3.046, 14.39, 8.603], [-1.218, 13.387, 8.603], [0.0, 17.402, 8.603], [2.436, 16.733, 7.074], [-4.264, 7.697, 7.074], [-3.046, 11.713, 7.074], [0.609, 23.761, 7.074], [-1.827, 15.729, 7.074], [-6.091, 14.725, 7.074], [5.482, 13.721, 7.074], [-0.609, 19.745, 7.074], [3.046, 5.689, 7.074], [-1.218, 4.685, 7.074], [4.264, 9.705, 7.074], [0.0, 8.701, 7.074], [1.218, 12.717, 7.074]]}}, {"contact_thickness": "8 planes", "contact_strains": [0.015, -0.0341], "area_A2": 206.71, "weight": 0.5, "values": {"electron_barrier_eV": 1.101, "hole_barrier_eV": 1.037, "work_function_of_slab_underside_eV": 4.255, "vacuum_level_change_on_adding_sheet_eV": -0.088, "rigid_work_of_separation_J_per_m2": 0.339, "spacing_between_outer_planes_A": 3.191}, "largest_force_eV_per_A": 0.01, "structure_from_learned_potential": {"cell_A": [[7.919, 13.052, 0.0], [-7.919, 13.052, 0.0], [0.0, 0.0, 33.539]], "symbols": ["Sn", "Sn", "S", "S", "Sn", "Sn", "S", "S", "Sn", "Sn", "S", "S", "Sn", "Sn", "S", "S", "Sn", "Sn", "S", "S", "Sn", "Sn", "S", "S", "Sn", "Sn", "S", "S", "Sn", "Sn", "S", "S", "Sn", "Sn", "S", "S", "Sn", "Sn", "S", "S", "Sn", "Sn", "S", "S", "Sn", "Sn", "S", "S", "Sb", "Sb", "Sb", "Sb", "Sb", "Sb", "Sb", "Sb", "Sb", "Sb", "Sb", "Sb", "Sb", "Sb", "Sb", "Sb", "Sb", "Sb", "Sb", "Sb", "Sb", "Sb", "Sb", "Sb", "Sb", "Sb", "Sb", "Sb", "Sb", "Sb", "Sb", "Sb", "Sb", "Sb", "Sb", "Sb", "Sb", "Sb", "Sb", "Sb", "Sb", "Sb", "Sb", "Sb", "Sb", "Sb", "Sb", "Sb", "Sb", "Sb", "Sb", "Sb", "Sb", "Sb", "Sb", "Sb", "Sb", "Sb", "Sb", "Sb", "Sb", "Sb", "Sb", "Sb", "Sb", "Sb", "Sb", "Sb", "Sb", "Sb", "Sb", "Sb", "Sb", "Sb", "Sb", "Sb", "Sb", "Sb", "Sb", "Sb", "Sb", "Sb", "Sb", "Sb", "Sb", "Sb", "Sb", "Sb", "Sb", "Sb", "Sb", "Sb", "Sb", "Sb", "Sb", "Sb", "Sb", "Sb", "Sb", "Sb", "Sb", "Sb", "Sb", "Sb"], "positions_A": [[2.507, 19.494, 23.601], [4.431, 21.607, 26.539], [2.455, 19.841, 26.177], [4.43, 21.982, 23.968], [2.469, 23.804, 23.642], [4.461, 25.954, 26.537], [2.474, 24.18, 26.214], [4.458, 26.32, 23.974], [2.491, 28.062, 23.558], [4.47, 30.292, 26.43], [2.489, 28.529, 26.093], [4.462, 30.68, 23.874], [6.435, 10.711, 23.46], [8.388, 12.872, 26.526], [6.415, 11.133, 26.027], [8.444, 13.262, 23.979], [6.496, 15.047, 23.54], [8.411, 17.223, 26.503], [6.423, 15.482, 26.084], [8.402, 17.622, 23.956], [6.451, 19.445, 23.698], [8.429, 21.616, 26.452], [6.436, 19.835, 26.256], [8.354, 21.968, 23.874], [6.379, 23.766, 23.628], [8.438, 25.976, 26.382], [6.452, 24.19, 26.172], [8.41, 26.348, 23.81], [6.419, 28.083, 23.466], [8.405, 30.314, 26.348], [6.45, 28.535, 26.0], [8.434, 30.731, 23.786], [6.439, 32.459, 23.449], [8.375, 34.655, 26.434], [6.421, 32.895, 26.001], [8.427, 35.058, 23.869], [10.383, 19.342, 23.542], [12.373, 21.621, 26.346], [10.403, 19.835, 26.063], [12.358, 21.999, 23.774], [10.333, 23.71, 23.445], [12.364, 25.951, 26.361], [10.393, 24.19, 25.98], [12.397, 26.358, 23.804], [10.418, 28.122, 23.445], [12.35, 30.297, 26.42], [10.383, 28.546, 25.99], [12.378, 30.721, 23.868], [0.054, -0.095, 20.344], [1.305, 3.931, 20.353], [2.519, 7.994, 20.32], [-1.758, 6.941, 20.271], [3.745, 11.956, 20.294], [-0.478, 10.948, 20.27], [-4.774, 9.929, 20.314], [4.929, 15.968, 20.332], [0.674, 14.966, 20.309], [-3.581, 13.969, 20.343], [1.883, 18.943, 20.28], [-2.357, 17.96, 20.316], [-1.145, 21.998, 20.344], [1.272, 21.343, 18.801], [-5.433, 12.31, 18.822], [-4.228, 16.316, 18.794], [-0.554, 2.283, 18.812], [-2.984, 20.346, 18.808], [0.691, 6.304, 18.799], [4.316, 18.328, 18.762], [6.17, 11.308, 18.777], [1.933, 10.332, 18.714], [-2.355, 9.323, 18.749], [3.104, 14.334, 18.767], [-1.172, 13.32, 18.778], [0.026, 17.308, 18.749], [0.609, 23.761, 16.423], [-6.091, 14.725, 16.423], [3.046, 5.689, 16.423], [-1.218, 4.685, 16.423], [4.264, 9.705, 16.423], [0.0, 8.701, 16.423], [-4.264, 7.697, 16.423], [5.482, 13.721, 16.423], [1.218, 12.717, 16.423], [-3.046, 11.713, 16.423], [2.436, 16.733, 16.423], [-1.827, 15.729, 16.423], [-0.609, 19.745, 16.423], [1.827, 19.076, 14.899], [-4.873, 10.04, 14.899], [-3.655, 14.056, 14.899], [0.0, 26.104, 14.899], [-2.436, 18.072, 14.899], [1.218, 4.016, 14.899], [4.873, 16.064, 14.899], [-1.218, 22.088, 14.899], [2.436, 8.032, 14.899], [-1.827, 7.028, 14.899], [3.655, 12.048, 14.899], [-0.609, 11.044, 14.899], [0.609, 15.06, 14.899], [1.218, 21.418, 12.458], [-5.482, 12.383, 12.458], [-4.264, 16.398, 12.458], [-0.609, 2.343, 12.458], [-3.046, 20.414, 12.458], [0.609, 6.359, 12.458], [4.264, 18.406, 12.458], [6.091, 11.379, 12.458], [1.827, 10.375, 12.458], [-2.436, 9.371, 12.458], [3.046, 14.39, 12.458], [-1.218, 13.387, 12.458], [0.0, 17.402, 12.458], [2.436, 16.733, 10.935], [-4.264, 7.697, 10.935], [-3.046, 11.713, 10.935], [0.609, 23.761, 10.935], [-1.827, 15.729, 10.935], [-6.091, 14.725, 10.935], [5.482, 13.721, 10.935], [-0.609, 19.745, 10.935], [3.046, 5.689, 10.935], [-1.218, 4.685, 10.935], [4.264, 9.705, 10.935], [0.0, 8.701, 10.935], [1.218, 12.717, 10.935], [1.827, 19.076, 8.529], [-4.873, 10.04, 8.529], [-3.655, 14.056, 8.529], [0.0, 26.104, 8.529], [-2.436, 18.072, 8.529], [1.218, 4.016, 8.529], [4.873, 16.064, 8.529], [-1.218, 22.088, 8.529], [2.436, 8.032, 8.529], [-1.827, 7.028, 8.529], [3.655, 12.048, 8.529], [-0.609, 11.044, 8.529], [0.609, 15.06, 8.529], [3.046, 14.39, 7.0], [4.264, 18.406, 7.0], [-2.436, 9.371, 7.0], [1.218, 21.418, 7.0], [-1.218, 13.386, 7.0], [-5.482, 12.383, 7.0], [6.091, 11.379, 7.0], [0.0, 17.402, 7.0], [-4.264, 16.398, 7.0], [-0.609, 2.343, 7.0], [-3.046, 20.414, 7.0], [0.609, 6.359, 7.0], [1.827, 10.375, 7.0]]}, "structure_after_dft": {"cell_A": [[7.919, 13.052, 0.0], [-7.919, 13.052, 0.0], [0.0, 0.0, 33.539]], "symbols": ["Sn", "Sn", "S", "S", "Sn", "Sn", "S", "S", "Sn", "Sn", "S", "S", "Sn", "Sn", "S", "S", "Sn", "Sn", "S", "S", "Sn", "Sn", "S", "S", "Sn", "Sn", "S", "S", "Sn", "Sn", "S", "S", "Sn", "Sn", "S", "S", "Sn", "Sn", "S", "S", "Sn", "Sn", "S", "S", "Sn", "Sn", "S", "S", "Sb", "Sb", "Sb", "Sb", "Sb", "Sb", "Sb", "Sb", "Sb", "Sb", "Sb", "Sb", "Sb", "Sb", "Sb", "Sb", "Sb", "Sb", "Sb", "Sb", "Sb", "Sb", "Sb", "Sb", "Sb", "Sb", "Sb", "Sb", "Sb", "Sb", "Sb", "Sb", "Sb", "Sb", "Sb", "Sb", "Sb", "Sb", "Sb", "Sb", "Sb", "Sb", "Sb", "Sb", "Sb", "Sb", "Sb", "Sb", "Sb", "Sb", "Sb", "Sb", "Sb", "Sb", "Sb", "Sb", "Sb", "Sb", "Sb", "Sb", "Sb", "Sb", "Sb", "Sb", "Sb", "Sb", "Sb", "Sb", "Sb", "Sb", "Sb", "Sb", "Sb", "Sb", "Sb", "Sb", "Sb", "Sb", "Sb", "Sb", "Sb", "Sb", "Sb", "Sb", "Sb", "Sb", "Sb", "Sb", "Sb", "Sb", "Sb", "Sb", "Sb", "Sb", "Sb", "Sb", "Sb", "Sb", "Sb", "Sb", "Sb", "Sb", "Sb", "Sb"], "positions_A": [[2.508, 19.488, 23.53], [4.429, 21.601, 26.469], [2.453, 19.84, 26.111], [4.431, 21.993, 23.9], [2.461, 23.799, 23.542], [4.467, 25.946, 26.472], [2.48, 24.184, 26.117], [4.453, 26.335, 23.92], [2.48, 28.067, 23.483], [4.478, 30.286, 26.369], [2.492, 28.528, 26.02], [4.456, 30.682, 23.818], [6.435, 10.71, 23.382], [8.393, 12.847, 26.476], [6.42, 11.13, 25.951], [8.44, 13.276, 23.941], [6.493, 15.047, 23.462], [8.421, 17.195, 26.453], [6.423, 15.479, 26.01], [8.403, 17.615, 23.916], [6.451, 19.442, 23.635], [8.423, 21.614, 26.382], [6.432, 19.845, 26.192], [8.358, 21.991, 23.807], [6.37, 23.774, 23.526], [8.437, 25.972, 26.315], [6.453, 24.198, 26.076], [8.408, 26.364, 23.748], [6.413, 28.086, 23.384], [8.41, 30.308, 26.296], [6.444, 28.541, 25.925], [8.427, 30.728, 23.74], [6.435, 32.457, 23.378], [8.374, 34.642, 26.381], [6.417, 32.891, 25.934], [8.423, 35.061, 23.822], [10.371, 19.335, 23.458], [12.367, 21.606, 26.295], [10.393, 19.844, 25.978], [12.361, 22.006, 23.73], [10.337, 23.724, 23.37], [12.368, 25.932, 26.317], [10.393, 24.199, 25.91], [12.395, 26.37, 23.768], [10.423, 28.136, 23.38], [12.357, 30.273, 26.37], [10.377, 28.544, 25.932], [12.376, 30.717, 23.825], [0.07, -0.117, 20.304], [1.318, 3.927, 20.328], [2.532, 8.004, 20.28], [-1.745, 6.948, 20.218], [3.777, 11.945, 20.245], [-0.436, 10.931, 20.228], [-4.74, 9.907, 20.265], [4.945, 15.985, 20.292], [0.69, 14.969, 20.262], [-3.571, 13.944, 20.302], [1.903, 18.927, 20.218], [-2.337, 17.941, 20.275], [-1.127, 21.996, 20.288], [1.291, 21.332, 18.756], [-5.417, 12.29, 18.784], [-4.213, 16.303, 18.767], [-0.534, 2.275, 18.792], [-2.971, 20.329, 18.779], [0.72, 6.294, 18.769], [4.34, 18.325, 18.703], [6.194, 11.297, 18.715], [1.968, 10.327, 18.654], [-2.319, 9.326, 18.694], [3.128, 14.328, 18.74], [-1.149, 13.305, 18.754], [0.042, 17.3, 18.692], [0.609, 23.761, 16.391], [-6.091, 14.725, 16.391], [3.046, 5.689, 16.391], [-1.218, 4.685, 16.391], [4.264, 9.705, 16.391], [0.0, 8.701, 16.391], [-4.264, 7.697, 16.391], [5.482, 13.721, 16.391], [1.218, 12.717, 16.391], [-3.046, 11.713, 16.391], [2.436, 16.733, 16.391], [-1.827, 15.729, 16.391], [-0.609, 19.745, 16.391], [1.827, 19.076, 14.867], [-4.873, 10.04, 14.867], [-3.655, 14.056, 14.867], [0.0, 26.104, 14.867], [-2.436, 18.072, 14.867], [1.218, 4.016, 14.867], [4.873, 16.064, 14.867], [-1.218, 22.088, 14.867], [2.436, 8.032, 14.867], [-1.827, 7.028, 14.867], [3.655, 12.048, 14.867], [-0.609, 11.044, 14.867], [0.609, 15.06, 14.867], [1.218, 21.418, 12.53], [-5.482, 12.383, 12.53], [-4.264, 16.398, 12.53], [-0.609, 2.343, 12.53], [-3.046, 20.414, 12.53], [0.609, 6.359, 12.53], [4.264, 18.406, 12.53], [6.091, 11.379, 12.53], [1.827, 10.375, 12.53], [-2.436, 9.371, 12.53], [3.046, 14.39, 12.53], [-1.218, 13.387, 12.53], [0.0, 17.402, 12.53], [2.436, 16.733, 11.009], [-4.264, 7.697, 11.009], [-3.046, 11.713, 11.009], [0.609, 23.761, 11.009], [-1.827, 15.729, 11.009], [-6.091, 14.725, 11.009], [5.482, 13.721, 11.009], [-0.609, 19.745, 11.009], [3.046, 5.689, 11.009], [-1.218, 4.685, 11.009], [4.264, 9.705, 11.009], [0.0, 8.701, 11.009], [1.218, 12.717, 11.009], [1.827, 19.076, 8.654], [-4.873, 10.04, 8.654], [-3.655, 14.056, 8.654], [0.0, 26.104, 8.654], [-2.436, 18.072, 8.654], [1.218, 4.016, 8.654], [4.873, 16.064, 8.654], [-1.218, 22.088, 8.654], [2.436, 8.032, 8.654], [-1.827, 7.028, 8.654], [3.655, 12.048, 8.654], [-0.609, 11.044, 8.654], [0.609, 15.06, 8.654], [3.046, 14.39, 7.125], [4.264, 18.406, 7.125], [-2.436, 9.371, 7.125], [1.218, 21.418, 7.125], [-1.218, 13.386, 7.125], [-5.482, 12.383, 7.125], [6.091, 11.379, 7.125], [0.0, 17.402, 7.125], [-4.264, 16.398, 7.125], [-0.609, 2.343, 7.125], [-3.046, 20.414, 7.125], [0.609, 6.359, 7.125], [1.827, 10.375, 7.125]]}}], "run_times": ["starting structure from the learned potential PET-MAD, 2 runs (126 to 152 atoms): 29 to 49 s each on 16 vCPUs (AMD EPYC, Intel Xeon).", "r²SCAN+rVV10 relaxation in our DFT code, 2 runs (126 to 152 atoms): 519 to 2,388 s each on 60 vCPUs (AMD EPYC, Intel Xeon).", "r²SCAN+rVV10 single point in our DFT code, 2 runs (126 to 152 atoms): 167 to 446 s each on 60 vCPUs (AMD EPYC).", "r²SCAN+rVV10 single points on the whole and its two parts in our DFT code, 2 runs (126 to 152 atoms): 208 to 260 s each on 60 vCPUs (AMD EPYC)."]}